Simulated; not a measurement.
{"formula": "BaSr4Au2O8", "space_group": "I4/mmm", "property": "point defect", "of": {"defect": "interstitial O"}, "method": {"name": "HSE06 supercell at one k-point, with the atoms held where r²SCAN left them after a search in PBEsol, and corrected for its size", "program": "VASP 6.6.1, with our DFT code for the band gap and the permittivities, and pydefect 0.10.1 for the correction"}, "notes": ["Charges from +2 to −2 were calculated, in a supercell of 60 atoms whose images lie 10.7 Å apart. There, at one mean-value k-point, away from Γ, VASP relaxed 13 defect structures with PBEsol, and then, with r²SCAN, the best at each charge that the defect held. A relaxation stops, often at its first step in the second functional, once it is predicted to gain under 4 meV more in the first or 8 meV in the second, and that gain is counted. One that runs out of steps may have up to 50 meV left. The size correction (after Kumagai and Oba) uses a static permittivity of 12.4 to 13.4 by axis.", "Each charge's spin was chosen at a k-point that splits degenerate levels, and in PBEsol unless another came close there, so a higher one may be the true one. Only its likeliest places were calculated, so a lower one may have been missed. Only the nearest neighbours are listed, so longer bonds may be left out.", "The remaining notes are on the crystal's structure and ground state.", "In our tests on compounds of Rh, Ir, Pd, Pt or Au with oxygen or a halogen, the gap in r²SCAN was typically 30 to 50% narrower than HSE06's, which may itself be too wide."], "caution": "Some of these results are doubtful; see the notes after them.", "values": {"host_band_gap_eV": 3.02, "stable_charges": [0, -1, -2], "further_charges_may_be_stable": true, "transition_levels": [{"charges": "0/-1", "above_valence_band_eV": 0.73, "below_conduction_band_eV": 2.29}, {"charges": "-1/-2", "above_valence_band_eV": 1.72, "below_conduction_band_eV": 1.3}]}, "structure": {"cell": {"a": 8.434, "c": 6.584}, "sites": [["Ba", "2a", 0, 0, 0], ["Sr", "8h", 0.2784, 0.2784, 0], ["Au", "4d", 0, 0.5, 0.25], ["O", "16n", 0, 0.2603, 0.2432]], "relaxed_in": "r²SCAN", "starting_structure": "a calculated one, made by putting other elements into a structure from the Materials Project or the Crystallography Open Database and relaxing it with the learned potential PET-OMat"}, "ground_state": {"method": "r²SCAN", "program": "our DFT code", "energy_above_hull_meV_per_atom": 0, "magnetic_order": "none"}, "notes_on_the_results": {"notes": ["VASP then ran HSE06 on four of the defect's structures and on the perfect cell, with the atoms held. Those are the states that were stable in r²SCAN or might become so, and the hybrid hasn't tested any other charge. The valence-band top is the perfect cell's highest level, moved by r²SCAN's step from its k-point to the true top, and the gap of 3.0 eV is HSE06's by our DFT code. These values leave out spin–orbit coupling, which narrows the ground state's gap by 0.04 eV.", "A charge of +1 isn't counted, since its last carriers may belong to the host, and stay near the defect only in so small a cell. But it may be a real state of the defect.", "As the Fermi level rises through the gap, the defect's charge seems to go from +1 to 0, then −1, then −2. (+1/0) isn't settled, and came out 0.11 eV above the valence-band top and 2.91 eV below the conduction-band bottom. (0/−1) lies 0.73 eV above the valence-band top and 2.29 eV below the conduction-band bottom. (−1/−2) lies 1.72 eV above the valence-band top and 1.30 eV below the conduction-band bottom.", "Counting from the valence-band top, the study from r²SCAN's energies, in the same gap, has (0/−1) at 0.44 eV; (−1/−2) at 1.71 eV.", "At a charge of −2, it has 4 Sr at 2.38 Å and 4 O at 2.89 Å. At a charge of −1, with one unpaired electron and 83% of the atoms' spin on one O, it has 4 Sr at 2.50 Å and 8 O at 2.87 Å. At a charge of 0, it has 1 O at 1.47 Å. At a charge of +1, with one unpaired electron and 38% of the atoms' spin on one O, it has 1 O at 1.43 Å.", "At a charge of +1, HSE06 leaves a force of 1.7 eV/Å, net of any in the perfect cell, on an atom, so that state might gain up to some tenths of an eV by relaxing.", "HSE06 often makes so wide a gap too narrow, by a few tenths of an eV or, in the widest, by over 2 eV, so levels may lie further from one edge or both than is given, and one just inside the true gap may be missed."], "on_the_method": {"known_error": "This sort of defect wasn't checked systematically, but donors' levels deeper than 0.1 eV were 0.3 eV from measured ones on average, and anion vacancies' 0.5 eV."}}, "run_times": {"this_property": ["Our DFT code, r²SCAN single point (15 atoms, 45 k-points): 9 s on 4 vCPUs (Intel Xeon).", "Our DFT code, HSE06 single point with band energies (15 atoms, 45 k-points, bands at 1 k-point): 44 s on 16 vCPUs (AMD EPYC).", "Our DFT code, r²SCAN single point with band energies (15 atoms, 5×5×5 k-mesh, bands at 4 k-points): 12 s on 4 vCPUs (Intel Xeon).", "Our DFT code, r²SCAN DFPT Γ-point phonons, permittivity and Born charges with their ground state (15 atoms, 4×4×4 k-mesh, further k-points of its own for the field's response): 43 s on 16 vCPUs (AMD EPYC).", "pydefect, finite-size charge corrections, 16 runs: 2 to 3 s each on 4 vCPUs (AMD EPYC), summing to 41 s.", "Its runs, timed or not, include those on the perfect crystal, and the semilocal search for the defect's structures."]}}